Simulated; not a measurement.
{"formula": "Rb2TeSe2", "space_group": "Cmc2_1", "property": "surface energy and band edges", "of": {"face": "(0 1 0)", "termination": "Te, with 2 Se at 0.66 Å beneath it as cut"}, "method": {"name": "r²SCAN+rVV10 on a slab, with HSE06 for the band edges that are marked so", "program": "dft", "known_error": "In our tests on ten faces, ionisation energies were on average 0.4 eV off in HSE06 and 0.8 in r²SCAN, and up to 1.1 and 1.7 too low (MgO), and seven faces' affinities 0.3 and 0.4 eV off on average, and up to 0.9 and 1.2; the surface energy is untested."}, "notes": ["The band edges are the crystal's own, and leave out the face's states in the gap.", "The cut breaks 12.7 Rb–Se (3.48 to 3.70 Å) and 6.3 Rb–Te (3.61 to 4.05 Å) bonds per nm², for the two new faces together.", "The slab is bare and stoichiometric. A learned potential (PET-OMat) chose its cut and starting positions, from which r²SCAN+rVV10 relaxed it, with its middle held. A reconstruction may have been missed.", "The values leave out spin–orbit coupling.", "The remaining notes are on the crystal's structure and ground state.", "Without spin–orbit coupling, a narrow gap in r²SCAN+rVV10 of a compound of Sb, Te, Hg or Tl can be too wide as well as too narrow."], "values": {"surface_energy_J_per_m2": 0.38, "ionisation_energy_eV": 4.61, "electron_affinity_eV": 3.58, "ionisation_energy_hse06_eV": 4.92, "electron_affinity_hse06_eV": 3.45, "gap_at_face_eV": 0.67, "filled_surface_states_above_valence_top_eV": 0.36, "tensile_surface_stress_averaged_over_directions_N_per_m": 0.0, "outer_atoms_move_out_from_slab_middle_A": {"Te": 0.15}}, "structure": {"cell": {"a": 7.917, "b": 10.927, "c": 7.972}, "sites": [["Rb", "4a", 0, 0.0767, 0], ["Rb", "4a", 0, 0.3996, 0.2], ["Te", "4a", 0, 0.279, 0.6419], ["Se", "8b", 0.2544, 0.1609, 0.3386]], "relaxed_in": "r²SCAN+rVV10", "starting_structure": "a calculated one from the Materials Cloud three-dimensional crystals database, as copied in the data set Massive Atomic Diversity", "slab": {"atoms": 40, "thickness_A": 21.9, "surface_cell": {"a": 7.92, "b": 7.97, "gamma": 90.0}}}, "ground_state": {"method": "r²SCAN+rVV10", "program": "dft", "energy_above_hull_meV_per_atom": 0, "magnetic_order": "none"}, "notes_on_the_results": {"notes": ["Another cut of this face gives 0.31 J/m²."]}, "run_times": {"this_property": ["The learned potential PET-OMat, first guess at the structure, which DFT may not use (10 atoms): 12 s on 4 vCPUs (AMD EPYC).", "The learned potential PET-OMat, screening and relaxations of candidate slabs, 4 runs (at most 128 atoms): from 41 s (1 face) to 5.6 min (13 faces) on 16 vCPUs (AMD EPYC), summing to 8.4 min.", "r²SCAN+rVV10 relaxation in a fixed cell, 2 runs (9 k-points, cell with vacuum, 5 steps): 66 s (20 atoms) and 84 s (30 atoms) on 16 vCPUs (Intel Xeon).", "r²SCAN+rVV10 single point, 6 runs: from 29 s (10 atoms, 36 k-points) to 85 s (20 atoms, 20 k-points) on 4 vCPUs, summing to 5.0 min.", "r²SCAN+rVV10 single point, 6 runs: from 20 s (30 atoms, 9 k-points, cell with vacuum) to 9.7 min (100 atoms, 30 k-points, cell with vacuum) on 16 vCPUs (Intel Xeon), summing to 22 min.", "r²SCAN+rVV10 single point with band energies, 3 runs (bands at 16 k-points, cell with vacuum): from 41 s (30 atoms, 9 k-points) to 85 s (40 atoms, 16 k-points) on 16 vCPUs (AMD EPYC), summing to 3.3 min.", "r²SCAN+rVV10 single point with band energies (10 atoms, 48 k-points, bands at 1 k-point): 15 s on 4 vCPUs (AMD EPYC).", "HSE06 single point with band energies (10 atoms, 48 k-points, bands at 4 k-points): 67 s on 16 vCPUs (Intel Xeon).", "r²SCAN+rVV10 single point (20 atoms, 4 k-points, cell with vacuum): 29 s on 4 vCPUs (AMD EPYC).", "r²SCAN+rVV10 single point, 6 runs (cell with vacuum): from 21 s (30 atoms, 9 k-points) to 41 s (40 atoms, 16 k-points) on 16 vCPUs (AMD EPYC), summing to 3.1 min.", "HSE06 single point, 3 runs (cell with vacuum): from 30 s (20 atoms, 4 k-points) to 2.8 min (30 atoms, 9 k-points) on 16 vCPUs (AMD EPYC), summing to 5.3 min.", "r²SCAN+rVV10 relaxation in a fixed cell, 4 runs (9 k-points, cell with vacuum): from 29 s (30 atoms, 6 steps) to 36 s (40 atoms, 5 steps) on 16 vCPUs (AMD EPYC), summing to 2.2 min.", "r²SCAN+rVV10 single point with band energies (10 atoms, 3×3×3 k-mesh, bands at 1 k-point): 31 s on 4 vCPUs (Intel Xeon).", "Together these used 13 vCPU-hours.", "These runs were for 6 cuts of its faces together."]}}